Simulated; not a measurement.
{"formula": "LaFe4Sb12", "space_group": "Im-3", "property": "relaxed structure and ground state", "method": {"name": "AM05", "program": "VASP 6.6.1", "in_general": "The crystal is relaxed with density functional theory in VASP, a plane-wave PAW code, using AM05, a GGA functional, with spin. DFT starts from a learned potential's guess (PET-MAD or PET-OMat) where that lies near the starting structure, and from the starting structure too where the guess goes far. A few collinear magnetic orders are tried wherever a moment survives, and the relaxation keeps the starting symmetry unless such an order lowers it. All this is at 0 K, for perfectly ordered crystals, without zero-point energy, spin–orbit coupling, a Hubbard U or long-range dispersion forces. VASP gives the energies, forces and stresses, and our own optimiser moves the atoms and the cell, with the stress corrected for the finite cutoff."}, "caution": "Some of these results are doubtful; see the notes after them.", "structure": {"cell": {"a": 9.037}, "sites": [["La", "2a", 0, 0, 0], ["Fe", "8c", 0.25, 0.25, 0.25], ["Sb", "24g", 0, 0.1636, 0.3354]], "relaxed_in": "AM05", "starting_structure": "a calculated one from the Materials Project", "before_relaxation": {"space_group": "Im-3", "cell": {"a": 9.139}, "sites": [["La", "2a", 0, 0, 0], ["Fe", "8c", 0.25, 0.25, 0.25], ["Sb", "24g", 0, 0.1626, 0.3357]]}}, "values": {"volume_Å3_per_atom": 21.71, "density_g_per_cm3": 8.21, "formation_energy_eV_per_atom": -0.275, "band_gap_eV": 0.0, "magnetic_order": "ferromagnetic", "net_spin_moment_μB_per_formula_unit": 0.73, "largest_atomic_spin_moment_μB": 0.2}, "notes_on_the_results": {"notes": ["Relaxed LaFe₄Sb₁₂: space group Im-3, 17 atoms in the primitive cell, 21.71 Å³ per atom, 8.21 g/cm³", "Neighbours: La has 12 Sb at 3.37 Å [icosahedron]. Fe has 6 Sb at 2.51 Å [octahedron, angles 85 to 95°]. Sb has 2 Fe at 2.51 Å (128° apart), 2 Sb at 2.96 and 2.98 Å and 1 La at 3.37 Å. The shortest La–Fe distance is 3.91 Å.", "Formation energy: −0.275 eV per atom, from double hcp La (space group P6_3/mmc), hcp Fe (space group P6_3/mmc, antiferromagnetic in AM05, unlike the real metal; AM05 puts this form 46 meV per atom lower than bcc Fe) and rhombohedral Sb (space group R-3m).", "Magnetism: undecided, since the lowest states are too close to rank with confidence. One has no moments, and the results here are for another, which is ferromagnetic, with a net moment of 0.73 μB per formula unit (μ₀M = 0.023 T). The moments within atomic spheres, whose radii are about 0.4 of each atom's shortest bond and so grow with it, are Fe 0.20 μB. DFT often gives a metal weak moments that the real one lacks, so these may not be real.", "No state is clearly lower than this one, of those found from ten collinear starts. On the structure relaxed from parallel spins, rougher runs with fewer k-points give the states these energies in meV per Fe: parallel, 0; no moments, +1.4. With the full k-points, and relaxed only where that promised a gain, the best other state lies 1.2 meV per Fe higher. One rougher run, whose opposed spins are slight within the atomic spheres, ended 1.2 meV per Fe above parallel spins, and isn't counted among the other states.", "Band gap (AM05): none, so it is a metal. Its Fermi level lies about 0.3 eV below a gap of about 0.6 eV, with 1 hole between them for every 17 atoms. The spin polarisation at the Fermi level, averaged over about 0.1 eV, is 59%, in favour of the minority spin."]}, "run_times": {"this_calculation": ["VASP, AM05 single point, 13 runs: from 68 s (17 atoms, 4×4×4 k-mesh, light settings) to 86 min (34 atoms, 32 k-points, spin-polarised, light settings) on 32 vCPUs, summing to 3.5 h.", "The learned potential PET-OMat, finite-difference Hessian to precondition DFT's relaxation (17 atoms): 10 s on 4 vCPUs (AMD EPYC).", "VASP, AM05 relaxation (17 atoms, 4×4×4 k-mesh, spin-polarised, 3 steps): 8.2 min on 32 vCPUs (AMD EPYC).", "VASP, AM05 single point with band energies (17 atoms, 5×5×5 k-mesh, bands at 118 k-points, spin-polarised): 61 min on 32 vCPUs (AMD EPYC).", "Together these used 150 vCPU-hours."]}}